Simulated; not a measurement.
{"formula": "LaCuS2", "space_group": "P2_1/c", "property": "point defect", "of": {"defect": "Mg on La's site"}, "method": {"name": "HSE06 supercell at one k-point, with the atoms held where r²SCAN left them after a search in PBEsol, and corrected for its size", "program": "VASP 6.6.1, with our DFT code for the band gap and the permittivities, and pydefect 0.10.1 for the correction", "known_error": "Only two deep acceptors' levels were checked, which were 0.06 and 0.13 eV deeper than measured."}, "notes": ["Charges from +1 to −1 were calculated, in a supercell of 48 atoms whose images lie 9.9 Å apart. There, at one mean-value k-point, away from Γ, VASP relaxed eight defect structures with PBEsol, and then, with r²SCAN, the best at each charge that the defect held. A relaxation stops, often at its first step in the second functional, once it is predicted to gain under 4 meV more in the first or 8 meV in the second, and that gain is counted. One that runs out of steps may have up to 50 meV left. The size correction (after Kumagai and Oba) uses a static permittivity of 16.2 to 20.0 by axis.", "The remaining notes are on the crystal's structure and ground state.", "A real form can lie above another if it is made at high pressure or temperature. DFT can also misrank two forms, as r²SCAN puts rutile above anatase, and hcp Co above bcc.", "r²SCAN puts Cu's and Ag's filled d levels too high, so such a compound's gap is typically 0.6 to 1.1 eV too narrow, and can close."], "caution": "Some of these results are doubtful; see the notes after them.", "values": {"host_band_gap_eV": 2.19, "stable_charges": [1, -1], "transition_levels": [{"charges": "+1/-1", "above_valence_band_eV": 0.29, "below_conduction_band_eV": 1.9}]}, "structure": {"cell": {"a": 6.618, "b": 7.311, "c": 6.929, "beta": 98.05}, "sites": [["La", "4e", 0.1898, 0.0534, 0.301], ["Cu", "4e", 0.4258, 0.6608, 0.4496], ["S", "4e", 0.092, 0.7261, 0.4984], ["S", "4e", 0.4156, 0.1173, 0.725]], "relaxed_in": "r²SCAN", "starting_structure": "a measured one from the Crystallography Open Database"}, "ground_state": {"method": "r²SCAN", "program": "our DFT code", "energy_above_hull_meV_per_atom": 12, "magnetic_order": "none"}, "notes_on_the_results": {"notes": ["VASP then ran HSE06 on two of the defect's structures and on the perfect cell, with the atoms held. Those are the states that were stable in r²SCAN or might become so, and the hybrid hasn't tested any other charge. The valence-band top is the perfect cell's highest level, moved by r²SCAN's step from its k-point to the true top, and the gap of 2.2 eV is HSE06's by our DFT code.", "As the Fermi level rises through the gap, the defect's charge goes from +1 to −1. (+1/−1) lies 0.29 eV above the valence-band top and 1.90 eV below the conduction-band bottom. It takes more than one electron at once (negative U), and there the charge 0 lies 0.27 eV higher by a hydrogen-like estimate.", "Counting from the valence-band top, the study from r²SCAN's energies, in the same gap, has (+1/−1) at 0.24 eV.", "At a charge of −1, it has 6 S at 2.57 to 3.13 Å and 3 Cu at 3.20 to 3.29 Å, where La had 7 S at 2.87 to 3.14 Å and 3 Cu at 3.36 to 3.45 Å (of which 1 S is now 3.58 Å away), and lies 0.4 Å off the site. At a charge of +1, it has 5 S at 2.47 to 3.13 Å and 1 Cu at 3.44 Å, where La had 7 S at 2.87 to 3.14 Å and 3 Cu at 3.36 to 3.45 Å (of which 2 Cu are now 3.84 to 3.99 Å away and 2 S are now 3.32 to 3.68 Å away), and lies 0.7 Å off the site, and one S atom has moved 1.3 Å towards the defect's site.", "Much of the conduction-band bottom lies on La, whose 4f levels r²SCAN misplaces, so the defect's levels are less sure than usual.", "Places off the site weren't searched at a charge of −1, and so small an ion may lie lower at one. This Mg has no valence electron left to give once the defect's charge is −1, so at +1 the further holes are on the host's atoms, some of which may have formed a new bond. Only the nearest neighbours are listed, so longer bonds may be left out.", "The remaining notes are on the crystal's structure and ground state.", "The crystal lies 12 meV per atom above another structure of this formula, one from our own calculations in space group Pnma."]}, "run_times": {"this_property": ["Our DFT code, r²SCAN single point (16 atoms, 36 k-points): 17 s on 4 vCPUs (AMD EPYC).", "Our DFT code, HSE06 single point (16 atoms, 36 k-points): 2.6 min on 16 vCPUs (AMD EPYC).", "Our DFT code, r²SCAN single point with band energies (16 atoms, 60 k-points, bands at 4 k-points): 18 s on 4 vCPUs (AMD EPYC).", "Our DFT code, r²SCAN DFPT Γ-point phonons, permittivity and Born charges with their ground state (16 atoms, 48 k-points, 5×5×5 k-mesh for the density and further k-points of its own for the field's response): 2.1 min on 16 vCPUs (AMD EPYC).", "pydefect, finite-size charge corrections, 9 runs: 2 to 3 s each on 4 vCPUs, summing to 21 s.", "Its runs, timed or not, include those on the perfect crystal, and the semilocal search for the defect's structures."]}}